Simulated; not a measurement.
{"formula": "TiPH", "space_group": "P-6m2", "property": "Bader charges", "method": {"name": "r²SCAN, with Bader's analysis of the density", "program": "our DFT code", "known_error": "In our tests on over 100 crystals, our DFT code's and VASP's mean charges of an element differed by 0.01 e in the median, and by about 0.3 e at most, in perchlorates, where our DFT code's match a calculation with all the electrons."}, "notes": ["A Bader charge is not an oxidation state: in a salt it's usually smaller, and in an alloy it also counts how the atoms share the space.", "Our own script averages the atoms' charges, and gives any maximum of the density on a bond between two like atoms of a non-metal or metalloid to those atoms.", "Electrons between the atoms, as in an electride, count as an atom's unless the density has a maximum there."], "values": {"mean_charges_e": {"Ti": 1.58, "P": -1.13, "H": -0.46}, "mean_basin_volumes_Å3": {"Ti": 8.7, "P": 18.5, "H": 4.8}}, "structure": {"cell": {"a": 3.34, "c": 3.309}, "sites": [["Ti", "1a", 0, 0, 0], ["P", "1d", "1/3", "2/3", 0.5], ["H", "1e", "2/3", "1/3", 0]], "relaxed_in": "r²SCAN", "starting_structure": "a calculated one from the Alexandria database"}, "ground_state": {"method": "r²SCAN", "program": "our DFT code", "energy_above_hull_meV_per_atom": 0, "magnetic_order": "none"}, "run_times": {"this_property": ["Our DFT code, r²SCAN single point with Bader charges (3 atoms, 20×20×20 k-mesh): 17 s on 4 vCPUs (Intel Xeon)."]}}